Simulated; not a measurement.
{"film": "amorphous Ga–Zn oxide (Ga:Zn = 1:5)", "defect": "one added H", "method": "Plane-wave PAW DFT in VASP 6.6.1, with the potentials In_d, Ga_d_GW, Zn, O and H, at 450 eV, in a periodic amorphous cell of about 72 metal atoms, made self-consistent at the one k-point (¼, ¼, ¼). Each run begins with a rough one in PBEsol, which in a charged cell gives a BRMIX warning, as it starts from neutral atoms. Every run is a single point at a structure that r²SCAN relaxed in our DFT code, in a cell that a learned potential had quenched. A defect's structure is a minimum from a search about one site. It needn't be the lowest there, nor its charge the stable one. The cell has one defect for about 100 O, and a uniform background cancels any charge. Its O are matched to the perfect film's by the least movement, which also names any vacant site, and a distance from the defect is from the nearest of that site and its H. r²SCAN and LAK are meta-GGAs, and HSE06 is a screened hybrid. A shift is a core electron's binding energy, as XPS sees it, less its element's mean in the perfect cell. An initial-state shift has no hole, and is that of the depth of r²SCAN's 1s level, for the metals too. A shift with the hole comes from the cost in total energy of taking an electron from one atom's O 1s, In 3d, Ga 2p or Zn 2p shell and out of the cell, while the valence electrons relax, without spin, and the atoms and the other core electrons are held. That cost less the 1s level's depth is set against its mean over eight O, or two atoms of that metal, drawn at random from the perfect cell, and the difference is added to the initial-state shift. A defect's cell is aligned with the perfect one on the levels of the half of the atoms that lie furthest from the defect. The atoms described are any hydroxyl's O, the nearest metal to any H on metal and, where electrons are trapped, the nearby metal or pair of metals whose spheres gain most s electrons in r²SCAN. Beside an H, those must also match the metals that hold the electrons in our DFT code. If that leaves no O or no metal, the most changed one is added, which is that within 4 Å whose 1s level the defect moves most, up or down. In, Ga and Zn count as bonded to O within 2.65, 2.35 and 2.5 Å, and to H within 2.45, 2.2 and 2.25, and H to O within 1.3.", "film's_making": "The film is modelled by 7 cubic, periodic and stoichiometric cells of 150 atoms, with no surface and no hydrogen of their own. A learned potential cooled each from a melt, at 30 K/ps from 1,900 to 700 K, at no pressure. Most compositions were cooled more slowly, but those like this one then tend to crystallise. 1 more of this film's cells was dropped for beginning to crystallise. r²SCAN relaxed the cells to zero pressure, though a cube keeps a shear stress of about 1 GPa, and aged them: it put a vacancy (neutral, and +2) or a proton at each O, or a hydride beside each metal atom, relaxed, undid that and relaxed again, and kept any form that was over 0.04 eV lower with no O–O or metal–metal bond. A wider search can still find lower ones. A sputtered or ALD film isn't made so, and its structure may differ.", "known_errors": "An initial-state shift can have the wrong sign beside a defect: in our first 450 or so defects, r²SCAN's hole added 0.4 to 1.0 eV at a hydroxyl, and took 0.3 to 1.0 eV from a metal with trapped electrons, 0.2 ± 0.1 from a hydride's metal and 0.1 ± 0.2 from an O beside a vacancy. Beside a charged defect that was alone, with no free carriers, the shifts would be roughly 0.2 eV higher for each positive charge and lower for each negative one, which can be 100% of them, and that isn't added. The few drawn atoms leave the zero of the shifts with a hole unsure by about 0.04 eV, or 8% of a shift of 0.5 eV. In five defects' cells, a cutoff of 600 eV or four k-points moved r²SCAN's shifts by at most 0.01 eV, or 2% of their mean size. Between gases, such shifts were within about 5% of those of PySCF with all electrons, though each metal had only two or three gases. No larger cell was tried, and no second code has repeated a film.", "lab_check": "Against hydroxyls' measured O 1s shifts in eight crystalline hydroxides and oxyhydroxides, r²SCAN's were 14% (0.16 eV) off on average, mostly too small, which passes our bar of 25%. LAK's and HSE06's were 12% off. In amorphous InGaZnO₄, ZnGa₂O₄ and ZnAl₂O₄, seven separations of O 1s from a metal's line, less the same in that metal's own oxide, were 92% (0.23 eV) off in r²SCAN, which misses that bar, though the sources themselves scatter by 0.1 to 0.3 eV. The shifts of metal–metal bonds in GaSe and InSe had the right sign and were 33% too small, but are too few for a test. No shift at a vacancy or a hydride was checked.", "series": "XPS shifts: added H atoms in amorphous Ga–Zn oxide (Ga:Zn = 1:5)", "cell": {"name": "cell 3, site 119", "atoms_with_no_defect": "Ga12 Zn60 O78", "side_Å": 12.41, "film's_density_g/cm³": 5.27}, "charge": "−1", "hydrogen_is": "H on metal", "atoms_within_4_Å_of_the_defect_or_described_below,_by_their_numbers_in_this_cell,_xyz_in_Å": "H 150: 0.00 0.00 0.00; Zn 24: -1.43 -0.45 0.60; Zn 54: 1.49 0.37 -0.86; O 147: 0.15 0.72 -2.50; O 87: 2.47 0.51 0.99; O 92: -0.89 -1.13 2.47; O 133: 1.91 -1.47 -1.77; O 84: 1.21 -2.72 0.87; Zn 42: 0.03 -1.17 -2.88; O 115: -1.74 -2.57 0.44; O 102: -1.88 -1.28 -2.23; O 141: -3.07 0.41 0.74; Zn 31: 2.49 -1.33 1.57; Ga 9: -0.46 -2.78 1.73; Zn 17: -1.16 2.17 -2.48; Ga 4: 1.46 -3.05 -0.92; Zn 37: 1.75 1.94 2.38; Ga 5: -1.80 -2.89 -1.33; O 105: 2.72 1.43 -2.01; O 72: -0.05 2.42 2.82; O 119: -1.54 3.33 -1.02; O 113: -0.09 -3.40 -1.84", "about_this_form": ["This form came from a search for H on metal, which usually isn't the lowest at this charge: in r²SCAN a hydroxyl beside a metal–metal bond is often lower."], "atoms": [{"line": "O 1s of atom 115", "is": "the most changed O within 4 Å", "neighbours_(and_how_many_O_each_metal_has)": "Ga at 1.80 Å (4 O), Ga at 1.83 Å (4 O), Zn at 2.14 Å (3 O)", "from_the_defect_Å": 3.13, "in_the_perfect_film": "Ga at 1.83 Å (4 O), Ga at 1.86 Å (4 O), Zn at 1.95 Å (5 O)", "moved_from_there_Å": 0.4, "initial-state_shift_in_r²SCAN_eV": -0.1, "of_which_the_change_from_the_perfect_film_eV": -0.41, "shift_with_the_hole_eV": {"r²SCAN": 0.09, "LAK": 0.11, "HSE06": 0.11}}, {"line": "Zn 2p of atom 24", "is": "the nearest metal to an H on metal", "neighbours": "O at 1.86, 2.07 and 2.14 Å; H at 1.61 Å; nearest metal Ga at 2.77 Å", "from_the_defect_Å": 1.61, "in_the_perfect_film": "O at 1.85, 1.95, 2.20, 2.25 and 2.32 Å; nearest metal Zn at 2.69 Å", "moved_from_there_Å": 2.07, "initial-state_shift_in_r²SCAN_eV": 0.21, "of_which_the_change_from_the_perfect_film_eV": -0.08, "shift_with_the_hole_eV": {"r²SCAN": -0.11, "LAK": -0.1, "HSE06": -0.12}}], "other_atoms_within_4_Å": {"columns": "the atom (and its neighbours), its distance from the defect in Å, its initial-state shift in r²SCAN, and the change in that from the perfect film, in eV", "rows": ["Zn 54 (4 O and 1 H, was 4 O) 1.76 0.13 0.00", "O 147 (Zn4) 2.61 -0.61 -0.37", "O 87 (Zn4) 2.71 0.07 -0.23", "O 92 (GaZn3) 2.86 -0.22 0.23", "O 133 (GaZn3) 2.99 0.39 -0.01", "O 84 (Ga2Zn) 3.10 0.20 0.07", "Zn 42 (5 O) 3.11 -0.22 -0.09", "O 102 (Ga2Zn) 3.18 0.00 -0.02", "O 141 (Zn3) 3.19 -0.64 -0.12", "Zn 31 (4 O) 3.23 0.21 0.01", "Ga 9 (4 O) 3.31 0.16 0.14", "Zn 17 (4 O) 3.49 -0.48 -0.02", "Ga 4 (4 O) 3.50 0.20 0.03", "Zn 37 (4 O) 3.54 -0.29 0.01", "Ga 5 (4 O) 3.65 0.01 -0.13", "O 105 (Zn4) 3.67 -0.28 -0.01", "O 72 (Zn3) 3.72 -0.47 0.07", "O 119 (GaZn2) 3.81 -0.47 0.03", "O 113 (Ga2Zn2) 3.87 0.46 -0.01"]}, "initial-state_shifts_in_r²SCAN_of_the_cell's_78_O": {"mean_change_from_the_perfect_film_of_the_12_within_4_Å_eV": -0.07, "greatest_eV": {"here": 0.67, "at_the_same_sites_in_the_perfect_film": 0.77}, "number_over_+0.8_eV": {"here": 0, "at_the_same_sites_in_the_perfect_film": 0}}, "rough_addition_to_the_shifts_beside_the_defect_if_it_were_alone,_with_no_background_or_free_carriers,_as_a_point_charge_in_the_film's_calculated_static_permittivity_eV": -0.24, "mean_seconds_for_one_hole_on_16_vCPUs,_with_the_last_two_starting_from_r²SCAN's_orbitals": {"the start in PBEsol": 198, "r²SCAN": 256, "LAK": 290, "HSE06": 2176}, "run_times": ["r²SCAN ground state, with core levels and field gradients, in VASP, 2 runs (150 to 151 atoms): 329 to 424 s each on 16 vCPUs (AMD EPYC).", "single points with a core hole in r²SCAN, then LAK, then HSE06, in VASP, 2 runs (151 atoms): 2,522 to 3,318 s each on 16 vCPUs (AMD EPYC).", "LAK ground state, with core levels and field gradients, in VASP (151 atoms): 462 s on 16 vCPUs (AMD EPYC).", "HSE06 ground state, with core levels and field gradients, in VASP (151 atoms): 1,553 s on 16 vCPUs (Intel Xeon)."]}